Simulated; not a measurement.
{"formula": "GaAs", "space_group": "F-43m", "property": "the gap in a hybrid whose share of exact exchange follows the crystal's screening", "method": {"name": "a dielectric-dependent hybrid, starting from the crystal as relaxed in r²SCAN", "program": "dft", "run_in": "DD-r²SCANH with spin–orbit coupling", "in_general": "DD-r²SCANH is r²SCAN with a share 1/ε∞ of exact exchange at every range. Elements beyond Ni bring spin–orbit coupling, except beside some lanthanides. Zero-point motion, narrowing wide gaps by up to 1 eV, is omitted. Allowing for both, over 39 solids (Riemelmoser et al., 2026, Nat. Commun. 17, 8323) its mean error was 0.1 eV for gaps under 4.5 eV and 0.4 above. HSE06 rivals it only below 2 eV. The DFT code gives the permittivity and the levels, and our own scripts find the band edges among them.", "caveats": ["This hybrid has no fitted number, but its authors chose r²SCAN as its base by agreement with measured band gaps, and this crystal may have been among those compared."]}, "notes": ["The DFT code calculated the crystal as relaxed in r²SCAN, with no atom moved, in the dielectric-dependent hybrid DD-r²SCANH, which here is r²SCAN with 8.6% exact exchange at every range.", "That share is the inverse of the electronic permittivity, which by perturbation theory in r²SCAN is 11.6."], "structure": {"cell": {"a": 5.666}, "sites": [["Ga", "4a", 0, 0, 0], ["As", "4c", 0.25, 0.25, 0.25]], "relaxed_in": "r²SCAN", "starting_structure": "a measured one from the Crystallography Open Database"}, "values": {"band_gap_by_DD-r²SCANH_in_eV": 1.26, "excess_of_the_least_direct_gap_over_the_band_gap_by_DD-r²SCANH_in_eV": 0, "electronic_permittivity_by_r²SCAN": 11.63}, "notes_on_the_results": {"notes": ["Band gap in DD-r²SCANH, with spin–orbit coupling: 1.26 eV, direct, at Γ. Without the coupling the band gap is 1.37 eV."]}, "run_times": {"this_calculation": ["r²SCAN DFPT permittivity and Born charges with their ground state (2 atoms, 8×8×8 k-mesh, 10×10×10 non-uniform k-mesh for the field's response in a reduced basis): 1.9 min on 4 vCPUs (Intel Xeon).", "r²SCAN-based global hybrid single point (2 atoms, 7×7×7 k-mesh): 5 s on 16 vCPUs (Intel Xeon).", "r²SCAN-based global hybrid single point with band energies (2 atoms, 7×7×7 k-mesh, bands at 1 k-point): 8 s on 16 vCPUs (Intel Xeon).", "r²SCAN+SOC single point with band energies (2 atoms, 6×6×6 k-mesh, with a search for the band edges over many further k-points): 9 s on 4 vCPUs (Intel Xeon).", "r²SCAN-based global hybrid+SOC single point (2 atoms, 7×7×7 k-mesh): 22 s on 16 vCPUs (Intel Xeon).", "Together these used 17 vCPU-minutes."]}}